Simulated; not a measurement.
{"formula": "CrZn2Ga", "space_group": "P4/mmm", "property": "magnetic ground state among collinear orders", "method": {"name": "r²SCAN", "program": "dft", "known_error": "On metals of V to Ni other than oxides and halides in our tests, it told rightly whether a magnet has a net moment or is an antiferromagnet in 82 of 96, made strong magnets' net moments 14% too large on average, and gave moments to 13 of 22 that have no magnetic order. Its competing phases and elements may have used any of our builds. Put on one zero, their energies agreed within 0.13 meV per atom in nine of ten, but about one magnetic run in fifty ended in another state."}, "notes": ["The moments are spins alone, and a site's is that within a sphere whose radius is about 0.4 of its atom's shortest bond.", "r²SCAN puts the magnetic metals Cr, Fe and Co too low in energy beside many of their compounds, so one that has been made can seem unstable, most of all where that element is among its competing phases.", "Plain r²SCAN's moments in the antiferromagnetic metals that we tested were about right where the measured ones are large, but 1 to 2 μB too high where those are about 2 μB or less. Plain r²SCAN also gives moments, small or large, to many metals that have no magnetic order."], "caution": "Some of these results are doubtful; see the notes after them.", "structure": {"cell": {"a": 3.828, "c": 3.908}, "sites": [["Cr", "1a", 0, 0, 0], ["Zn", "2e", 0, 0.5, 0.5], ["Ga", "1c", 0.5, 0.5, 0]], "relaxed_in": "r²SCAN", "starting_structure": "a calculated one from the Alexandria database"}, "values": {"magnetic_order": "antiferromagnetic", "kind_of_order_is_decided_in_this_method": true, "net_moment_μB_per_formula_unit": 0.0, "site_moments_μB": {"Cr": [3.25, -3.25]}, "list_of_orders": [{"order": "spins opposed in all of the Cr–Cr pairs at 3.80 Å and none at 3.95 Å", "energy_meV_per_magnetic_atom": -129}, {"order": "the ground state's order (spins opposed in half of the Cr–Cr pairs at 3.80 Å and all at 3.95 Å)", "energy_meV_per_magnetic_atom": -129}, {"order": "spins opposed in half of the Cr–Cr pairs at 3.80 Å and none at 3.95 Å", "energy_meV_per_magnetic_atom": -88}, {"order": "spins opposed in 3/4 of the Cr–Cr pairs at 3.80 Å and none at 3.95 Å", "energy_meV_per_magnetic_atom": -72}, {"order": "parallel spins", "energy_meV_per_magnetic_atom": 0}]}, "ground_state": {"method": "r²SCAN", "program": "dft", "energy_above_hull_meV_per_atom": 37}, "notes_on_the_results": {"notes": ["By their coarse meshes of k-points, the list's energies can be several meV off.", "Spins are opposed in half of the Cr–Cr pairs at 3.83 Å and in all at 3.91 Å. The spins form alternating (101) layers, 2.7 Å apart.", "This is the lowest state found from seven collinear starts. The list's distances and energies, per Cr, are from rougher runs with fewer k-points, on the structure relaxed from parallel spins. With the two compared states relaxed and with the full k-points, this state lies 137 meV per Cr below parallel spins. The order that is lowest in the list has no final run to set against this one, so the pattern of the opposed spins is in doubt. The list leaves out further states, from −47 up.", "In its magnetic order, a distortion strains the crystal by up to 0.3%, which is averaged out in the structure that is given."]}}